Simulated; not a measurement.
{"formula": "Tl2CdSnSe4", "space_group": "I-42m", "property": "relaxed structure and ground state", "method": {"name": "revPBE+D3", "program": "dft", "in_general": "The crystal is relaxed with density functional theory in a plane-wave PAW code, using revPBE+D3, with spin. That is revPBE, a GGA functional, with the D3(BJ) correction for dispersion forces. DFT starts from a learned potential's guess (PET-MAD or PET-OMat) where that lies near the starting structure, and from the starting structure too where the guess goes far. A few collinear magnetic orders are tried wherever a moment survives, and the relaxation keeps the starting symmetry unless such an order lowers it. All this is at 0 K, for perfectly ordered crystals, without zero-point energy, spin–orbit coupling or a Hubbard U.", "caveats": ["Spin–orbit coupling, which is left out, may narrow or close this gap. In our tests on 202 insulators with thallium, pooled over methods from PBE and r²SCAN to hybrids and G₀W₀, it took 0.15 eV off the gap in the median, and up to 1.0."]}, "values": {"volume_Å3_per_atom": 27.13, "density_g_per_cm3": 7.31, "formation_energy_eV_per_atom": -0.449, "band_gap_eV": 0.56, "least_direct_gap_eV": 0.56, "magnetic_order": "none"}, "structure": {"cell": {"a": 7.951, "c": 6.866}, "sites": [["Tl", "4c", 0, 0.5, 0], ["Cd", "2a", 0, 0, 0], ["Sn", "2b", 0, 0, 0.5], ["Se", "8i", 0.1781, 0.1781, 0.2646]], "relaxed_in": "revPBE+D3", "starting_structure": "a calculated one, made by putting other elements into a structure from the Materials Project or the Crystallography Open Database and relaxing it with the learned potential PET-OMat", "before_relaxation": {"space_group": "I-42m", "cell": {"a": 8.253, "c": 7.038}, "sites": [["Tl", "4c", 0, 0.5, 0], ["Cd", "2a", 0, 0, 0], ["Sn", "2b", 0, 0, 0.5], ["Se", "8i", 0.1704, 0.1704, 0.2661]]}}, "notes_on_the_results": {"notes": ["Relaxed Tl₂CdSnSe₄: space group I-42m, 8 atoms in the primitive cell, 27.13 Å³ per atom, 7.31 g/cm³", "Neighbours: Tl has 8 Se (4 at 3.34 and 4 at 3.44 Å) and 2 Tl at 3.43 Å. Cd has 4 Se at 2.70 Å [CdSe₄ tetrahedron, angles 96 to 117°]. Sn has 4 Se at 2.57 Å [SnSe₄ tetrahedron, angles 102 to 113°]. Se has 1 Sn at 2.57 Å, 1 Cd at 2.70 Å (Sn–Se–Cd 81°) and 4 Tl (2 at 3.34 and 2 at 3.44 Å). The shortest Cd–Sn distance is 3.43 Å, Tl–Cd 3.98 Å and Tl–Sn 3.98 Å.", "Formation energy: −0.449 eV per atom, from hcp Tl (space group P6_3/mmc), hcp Cd (space group P6_3/mmc), white Sn (space group I4_1/amd; revPBE+D3 puts this form 96 meV per atom lower than grey Sn) and trigonal Se (space group P3_121).", "Magnetism: no moments survive from a start with parallel spins.", "Band gap (revPBE+D3): 0.56 eV, direct, at the zone-boundary point k = (1, 0, 0). Spin–orbit coupling, which is left out, may narrow or close this gap. In our tests on 202 insulators with thallium, pooled over methods from PBE and r²SCAN to hybrids and G₀W₀, it took 0.15 eV off the gap in the median, and up to 1.0. Here k is in the reciprocal axes of the conventional cell."]}, "run_times": {"this_calculation": ["The learned potential PET-MAD, first guess at the structure, which DFT may not use (8 atoms): 13 s on 4 vCPUs (AMD EPYC).", "revPBE+D3 single point, 2 runs (8 atoms): 9 s (6×6×6 k-mesh) and 15 s (45 k-points, spin-polarised) on 4 vCPUs (AMD EPYC).", "revPBE+D3 relaxation, 3 runs (8 atoms): from 10 s (192 k-points, 2 steps) to 23 s (5×5×5 k-mesh, 5 steps) on 4 vCPUs (AMD EPYC), summing to 47 s.", "revPBE+D3 single point with band energies, 2 runs (8 atoms, 5×5×5 k-mesh): 6 s (bands at 3 k-points) and 17 s (bands at 59 k-points) on 4 vCPUs (AMD EPYC).", "s-dftd3, D3 dispersion energies at several volumes (8 atoms): 1 s on 4 vCPUs (AMD EPYC).", "Together these used 7.2 vCPU-minutes."]}}